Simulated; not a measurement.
{"formula": "Ca2Mn2Si4O11(OH)4·2H2O", "space_group": "C2", "property": "Bader charges", "method": {"name": "r²SCAN+U (U = 1.7 eV on Mn), with Bader's analysis of the density", "program": "our DFT code", "known_error": "In our tests on over 100 crystals, our DFT code's and VASP's mean charges of an element differed by 0.01 e in the median, and by about 0.3 e at most, in perchlorates, where our DFT code's match a calculation with all the electrons."}, "notes": ["Sites are numbered by element in the order of the structure's list, and are given only where an element's atoms differ by 0.05 e or more.", "A Bader charge is not an oxidation state: in a salt it's usually smaller, and in an alloy it also counts how the atoms share the space.", "Our own script averages the atoms' charges, and gives any maximum of the density on a bond between two like atoms of a non-metal or metalloid to those atoms.", "The remaining notes are on the crystal's structure and ground state.", "In our tests on oxides, the gap in r²SCAN with a U missed measured ones by 0.5 eV on average, and was about as often too wide as too narrow.", "r²SCAN+U can choose the wrong magnetic order, or give one to a crystal that really has none."], "caution": "The crystal's structure or ground state is in some doubt; see the notes after the results.", "structure": {"cell": {"a": 9.089, "b": 6.194, "c": 11.987, "beta": 90.89}, "sites": [["Ca", "4c", 0.2006, 0, 0.7538], ["Mn", "4c", 0.2489, 0.7571, 0.4984], ["H", "4c", 0.1148, 0.01, 0.3747], ["H", "4c", 0.0869, 0.8563, 0.1875], ["H", "4c", 0.1283, 0.095, 0.1743], ["H", "4c", 0.2199, 0.253, 0.9817], ["Si", "4c", 0.0348, 0.5069, 0.6522], ["Si", "4c", 0.1054, 0.5244, 0.8951], ["O", "2a", 0, 0.5618, 0], ["O", "4c", 0.0088, 0.5161, 0.2124], ["O", "4c", 0.0601, -0.0026, 0.2148], ["O", "4c", 0.1273, 0.5027, 0.4046], ["O", "4c", 0.1282, 0.7249, 0.629], ["O", "4c", 0.1393, 0.009, 0.4541], ["O", "4c", 0.1324, 0.2906, 0.6347], ["O", "4c", 0.1853, 0.2844, 0.9035], ["O", "4c", 0.2237, 0.7144, 0.8852]], "relaxed_in": "r²SCAN+U (U = 1.7 eV on Mn)", "starting_structure": "a calculated one from the Materials Project"}, "values": {"mean_charges_e": {"Ca": 1.67, "Mn": 1.9, "H": 0.62, "Si": 3.32, "O": -1.49}, "charges_of_unlike_sites_e": {"H1": 0.62, "H2": 0.59, "H3": 0.64, "H4": 0.65, "O1": -1.7, "O2": -1.69, "O3": -1.26, "O4": -1.59, "O5": -1.51, "O6": -1.17, "O7": -1.52, "O8": -1.52, "O9": -1.59}, "mean_basin_volumes_Å3": {"Ca": 12.2, "Mn": 7.9, "H": 1.8, "Si": 2.8, "O": 15.7}}, "ground_state": {"method": "r²SCAN+U", "program": "our DFT code", "energy_above_hull_meV_per_atom": 15, "magnetic_order": "ferromagnetic", "kind_of_order_is_decided_in_this_method": false}, "notes_on_the_results": {"notes": ["The remaining notes are on the crystal's structure and ground state.", "The magnetic order is undecided, since the lowest states are too close to rank with confidence.", "The gap depends on the order: in r²SCAN+U and on the same k-points, another state, with opposed spins and no net moment, has a gap that is 0.15 eV wider."]}, "run_times": {"this_property": ["Our DFT code, r²SCAN+U single point with Bader charges (33 atoms, 120 k-points, spin-polarised): 93 s on 16 vCPUs (AMD EPYC)."]}}